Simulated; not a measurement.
{"formula": "MnRh3H4", "space_group": "Pm-3m", "property": "Bader charges", "method": {"name": "r²SCAN, with Bader's analysis of the density", "program": "our DFT code", "known_error": "In our tests on over 100 crystals, our DFT code's and VASP's mean charges of an element differed by 0.01 e in the median, and by about 0.3 e at most, in perchlorates, where our DFT code's match a calculation with all the electrons."}, "notes": ["Sites are numbered by element in the order of the structure's list, and are given only where an element's atoms differ by 0.05 e or more.", "A Bader charge is not an oxidation state: in a salt it's usually smaller, and in an alloy it also counts how the atoms share the space.", "Our own script averages the atoms' charges, and gives any maximum of the density on a bond between two like atoms of a non-metal or metalloid to those atoms.", "Electrons between the atoms, as in an electride, count as an atom's unless the density has a maximum there.", "The remaining notes are on the crystal's structure and ground state.", "r²SCAN can give a metal moments that are too large, or that the real one lacks, and can choose the wrong order."], "values": {"mean_charges_e": {"Mn": 1.07, "Rh": -0.08, "H": -0.2}, "charges_of_unlike_sites_e": {"H1": -0.12, "H2": -0.23}, "mean_basin_volumes_Å3": {"Mn": 9.4, "Rh": 14.3, "H": 3.1}}, "structure": {"cell": {"a": 4.013}, "sites": [["Mn", "1a", 0, 0, 0], ["Rh", "3c", 0, 0.5, 0.5], ["H", "1b", 0.5, 0.5, 0.5], ["H", "3d", 0.5, 0, 0]], "relaxed_in": "r²SCAN", "starting_structure": "a calculated one from the Alexandria database"}, "ground_state": {"method": "r²SCAN", "program": "our DFT code", "energy_above_hull_meV_per_atom": 0, "magnetic_order": "ferromagnetic"}, "run_times": {"this_property": ["Our DFT code, r²SCAN single point with Bader charges (8 atoms, 1,372 k-points, spin-polarised): 34 s on 4 vCPUs (Intel Xeon)."]}}